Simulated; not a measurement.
{"formula": "Mg5Au4Zn", "space_group": "P4/mmm", "property": "Bader charges", "method": {"name": "r²SCAN, with Bader's analysis of the density", "program": "our DFT code", "known_error": "In our tests on over 100 crystals, our DFT code's and VASP's mean charges of an element differed by 0.01 e in the median, and by about 0.3 e at most, in perchlorates, where our DFT code's match a calculation with all the electrons."}, "notes": ["Sites are numbered by element in the order of the structure's list, and are given only where an element's atoms differ by 0.05 e or more.", "A Bader charge is not an oxidation state: in a salt it's usually smaller, and in an alloy it also counts how the atoms share the space.", "Our own script averages the atoms' charges, and gives any maximum of the density on a bond between two like atoms of a non-metal or metalloid to those atoms.", "Electrons between the atoms, as in an electride, count as an atom's unless the density has a maximum there.", "The values leave out spin–orbit coupling."], "structure": {"cell": {"a": 3.298, "c": 16.052}, "sites": [["Mg", "1a", 0, 0, 0], ["Mg", "2g", 0, 0, 0.2004], ["Mg", "2g", 0, 0, 0.3983], ["Au", "2h", 0.5, 0.5, 0.1009], ["Au", "2h", 0.5, 0.5, 0.3025], ["Zn", "1d", 0.5, 0.5, 0.5]], "relaxed_in": "r²SCAN", "starting_structure": "a calculated one from the Alexandria database"}, "values": {"mean_charges_e": {"Mg": 1.61, "Au": -1.7, "Zn": -1.25}, "charges_of_unlike_sites_e": {"Au1": -1.63, "Au2": -1.76}, "mean_basin_volumes_Å3": {"Mg": 5.8, "Au": 29.8, "Zn": 26.5}}, "ground_state": {"method": "r²SCAN", "program": "our DFT code", "energy_above_hull_meV_per_atom": 23, "magnetic_order": "none"}, "run_times": {"this_property": ["Our DFT code, r²SCAN single point with Bader charges (10 atoms, 484 k-points): 35 s on 4 vCPUs (AMD EPYC)."]}}